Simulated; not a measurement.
{"formula": "CaLaSb", "space_group": "I4/mmm", "property": "optical response and colour of a metal", "method": {"name": "r²SCAN+rVV10", "program": "dft", "known_error": "In our tests on 21 metals, its reflectance near 633 nm missed the measured one by 4 percentage points in the median, but by 19 to 28 in copper, TiN and AuAl₂, and in an earlier test by 38 in VN."}, "notes": ["The spectrum is that of independent particles, without local fields or spin–orbit coupling. The free electrons' damping isn't calculated, but taken as 0.1 eV. The transitions between bands are smeared by 0.1 eV, and their lifetimes, which would smooth peaks and dips, are left out.", "r²SCAN+rVV10 misplaces the f levels of La, so the transitions from or to them are unreliable."], "caution": "Some of these results are doubtful; see the notes after them.", "structure": {"cell": {"a": 4.684, "c": 17.377}, "sites": [["Ca", "4c", 0, 0.5, 0], ["La", "4e", 0, 0, 0.1785], ["Sb", "4e", 0, 0, 0.3678]], "relaxed_in": "r²SCAN+rVV10", "starting_structure": "a calculated one, made by putting other elements into a structure from the Materials Project or the Crystallography Open Database and relaxing it with the learned potential PET-OMat"}, "values": {"unscreened_plasma_energy_of_free_electrons_eV": null, "reflectance_percent": null, "colour_CIELAB": null}, "ground_state": {"method": "r²SCAN+rVV10", "program": "dft", "energy_above_hull_meV_per_atom": 0, "magnetic_order": "antiferromagnetic"}, "notes_on_the_results": {"notes": ["The DFT code's run for the spectrum lost most of the crystal's weak moments, so these figures aren't those of its magnetic state. They aren't given as values.", "The free electrons' plasma energy is 2.10 eV (2.5 across c and 0.8 along c). The plasmon is given for light polarised across c, where the crystal conducts best. That polarisation's ε₁ first rises through zero at 0.56 eV, but with an ε₂ of 17 that is too damped to count as a plasmon. The lowest zero that is sharp, or has little loss, is the plasmon at 12.69 eV.", "The transitions between bands give a mean ε₂ of 13 at 0.5 eV, 16 at 1 eV, 5.1 at 2 eV, 11 at 3 eV and 7.4 at 5 eV. Up to 8 eV, it has local peaks of 18 at 1.1 eV, 14 at 2.8 eV and 12 at 3.7 eV. For light polarised across c, their ε₂ is already over 1 at 0.3 eV, the lowest energy that is looked at, so no onset is given. A clear window, in which it stays under 1 just above the plasmon, is looked for only where the plasmon lies under 5 eV.", "At 633 nm (1.96 eV) the mean ε is 7.0 + 4.8i, which carries no surface plasmon at this wavelength, so that the quality −ε₁/ε₂ counts as 0, and a flat surface reflects 26%, as a mean over polarisations. By axis it reflects 28% across c and 23% along c, a contrast of 5 points.", "It reflects 42% at 450 nm, 32% at 550 nm and 26% at 650 nm, with a dip to 25% at 653 nm. In daylight that is a lightness L* of 63, with a* = −3 (red is positive and green negative) and b* = −11 (yellow is positive and blue negative), for a chroma of 12.", "An opaque piece absorbs 62% of sunlight (AM1.5G), and a free film 10 nm thick, with its ε averaged over directions, would pass 48% of daylight.", "A sphere of it in water, far smaller than the wavelength, has a cross-section for absorption, in μm² for each μm³, of 12 from 400 to 700 nm and 8.7 from 700 to 1350 nm, as means over photon energy. Between 0.5 and 5 eV its most prominent peak is at 1.69 eV, where it is 13 and ε is −1.9 + 9.8i for the polarisation that absorbs most. By 5 eV it has risen further, to 55. The sphere's plasmon needs ε₁ near −3.5 and a small ε₂.", "From 800 to 2500 nm the transitions between bands give a mean ε₂ of 14. Within that range their ε₂ is 13 at 0.5 eV, 12 at 0.75 eV, 16 at 1 eV, 16 at 1.25 eV and 11 at 1.5 eV.", "From 0.3 eV, the lowest energy that is looked at, to 0.37 eV the crystal is hyperbolic: ε₁ is negative for one polarisation and positive for another, and in both larger in size than ε₂. The loss matters least at 0.32 eV, where ε is −35 + 27i across c and 21 + 17i along c. Its upper end is set by the negative ε₁, and just beyond it ε is −20 + 21i across c.", "The remaining notes are on the crystal's structure and ground state.", "Only some starts reach its moments, and DFT often gives such a metal moments that the real one lacks, so this one's may not be real."]}, "run_times": {"this_property": ["r²SCAN+rVV10 single point with independent-particle optics (6 atoms, 512 k-points, 86 empty bands, k·p interpolation between the k-points, spin-polarised): 30 min on 4 vCPUs (AMD EPYC)."]}}